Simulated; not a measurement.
{"material": "amorphous As₂₇Sb₁₂Se₅₁.₂Te₉.₈", "family": "chalcogenide glasses", "design": {"Ge": 0, "As": 27, "Sb": 12, "Si": 0, "Ga": 0, "chalcogens": {"Se": 84, "Te": 16}}, "nominal_atomic_percent": {"As": 27, "Sb": 12, "Se": 51.24, "Te": 9.76}, "method": "A learned potential (a NEP fitted to r²SCAN-D3) cooled 16 melts of about 400 atoms from 1400 K at 0.5 K/ps in LAMMPS. The melts were cooled under 0.1 GPa, which was then released. The densities and neighbours are the potential's, at 300 K, over the 16 that stayed amorphous. The mean coordination counts an atom's neighbours, which lie within 1.18 times the sum of the covalent radii. The neighbours are counted in the same way. The rest are means over small cells, which the potential quenched faster. r²SCAN-D3 in the DFT code relaxed the atoms without spin, in a cell whose volume the potential had set, and HSE06 was run on the result. A gap lies between a cell's highest filled and lowest empty levels at Γ. The gap without tail states leaves about four orbitals per hundred atoms out of each band. The formation energy is from the elements' crystals, with no correction. The quench is many orders of magnitude faster than any real melt's, and the glass has no hydrogen or pores, so a deposited film may be denser or lighter. This composition may crystallise or unmix when it is really melted. In tests r²SCAN-D3 lowered the potential's resting cells by 20 to 75 meV/atom, so the potential's structures are approximate. No glass with Sb and without Ge was compared with measurements. In such selenides this potential has given Sb four Se at 2.72 Å, where measured Ge–Ga–Sb–Se glasses have three at 2.58 Å, so this network may be its artefact.", "check_against_measurements": {"summary": "This method's density was compared with 44 bulk chalcogenide glasses. It was 5% low on average and 12% low at worst, and a change between any two was off by 4.4% (root mean square). Between like glasses of one series it did no better than keeping the volume of an atom constant. The error follows the composition, for a reason that is unchecked. Ge–As–Se glasses with at most 25% Ge and at least 60% Se were 6 to 10% too light and GeS₂ 12%, while selenides with 33 to 40% Ge were within 2%, glasses with Ga within about 3%, and tellurides 0 to 5% too light. The number density is the same quantity over the known mean mass, so it has the same errors. No deposited film was compared, and nor was any gap, formation energy or coordination number.", "properties": {"density": {"bar": "met", "least_change_taken_as_resolved": "13%"}, "number density": {"bar": "met", "least_change_taken_as_resolved": "13%"}}}, "density_g_per_cm3": {"mean": 4.692, "standard_error": 0.009}, "atoms_per_nm3": {"mean": 32.201, "standard_error": 0.059}, "formation_energy_ev_per_atom": {"mean": -0.052, "standard_error": 0.004}, "each_glass_density_g_per_cm3": [4.668, 4.698, 4.718, 4.703, 4.705, 4.611, 4.671, 4.694, 4.719, 4.679, 4.728, 4.768, 4.691, 4.682, 4.671, 4.67], "small_cells": {"asked": 6, "relaxed": 6, "with_hse06": 6, "whose_relaxation_ended_early": 0, "with_crystalline_order": 0}, "run_times": ["a learned potential's quench at 0.5 K/ps in LAMMPS, 4 melts to a run, 4 runs (400 atoms): 4,190 to 6,364 s each on 4 vCPUs (AMD EPYC, Intel Xeon).", "a learned potential's quench of 6 small cells in LAMMPS (82 atoms): 231 s on 4 vCPUs (AMD EPYC).", "r²SCAN-D3 relaxation, 6 runs (78 to 82 atoms): 189 to 776 s each on 16 vCPUs (AMD EPYC, Intel Xeon).", "r²SCAN-D3 single point, 6 runs (78 to 82 atoms): 10 to 31 s each on 16 vCPUs (AMD EPYC, Intel Xeon).", "HSE06 single point, 6 runs (78 to 82 atoms): 33 to 82 s each on 16 vCPUs (AMD EPYC, Intel Xeon)."]}